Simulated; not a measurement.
{"material": "ZrO2 with Ba on 3.12% of the cation sites and Mo on 3.12% of the cation sites, stress-free", "series": ["Fluorite oxides with 1 Ba on cation sites and 1 Mo on cation sites, in a cell of 32 formula units, stress-free: the host changes", "ZrO2 with 1 X on cation sites and 1 Mo on cation sites, in a cell of 32 formula units, stress-free: the element X changes", "ZrO2 with n Ba on cation sites and n Mo on cation sites, in a cell of 32 formula units, stress-free: the number n changes"], "method": "Plane-wave PAW DFT in our DFT code, with static nuclei, in a neutral periodic cell of 32 formula units, Zr30BaMoO64. Structures were searched with the learned potential PET-MAD, which also proposed the steps, and relaxed on r²SCAN+rVV10's forces at the k-point (¼, ¼, ¼). Values in r²SCAN, PBEsol and LDA are each relaxed again in that functional, on its own lattice, and HSE06's are single points on the r²SCAN+rVV10 structures. Energies, gaps and charges are taken on four k-points that include Γ, after a search for lower electronic states, which also tries spin in the main method, and in the others if the gap is narrow. A gap is between the last filled and the first empty level there, a defect's included. The smooth cutoff is centred at 570 eV, or 510 eV in HSE06. The cell's edges are free and its angles held, but for the monoclinic phase's own. The polar phase's long axis is a, its polar and spacer layers alternate along b, and its polar axis is c. Space groups are those of the pure oxides. Each phase was tested for a plateau by relaxing its atoms further, towards 0.001 eV/Å, and then its cell if they moved, and any fall of over 0.5 meV per formula unit was kept. The cations are in one fixed quasi-random arrangement. Coordinations are Hoppe's effective ones, with their weighted bond lengths. The search for the tetragonal phase leans against forms in which Hf and Zr lose their eighth bond, and of two searches for a sevenfold phase, one that keeps it whole is preferred to one that half collapses. Two cells' levels are lined up by the mean electrostatic potential at their O atoms. There is no vibrational, surface or interface energy.", "known_errors": ["The checks against measurements give mean differences, for r²SCAN+rVV10 unless another method is named. Our marks were set beforehand. A value's is in brackets, and changes between compositions or stresses have to be within 50% of their size, with 80% going the right way.", "The polar phase's lattice constants, against measured ones of HfO2 with Ce, Y or Zr and of ZrO2: 0.6% off on 16 values (mark 1%). This met our marks.", "The HSE06 gap, against a film of Hf0.5Zr0.5O2: 6% too high on 1 value (mark 10%). This met our marks.", "The tetragonal phase's energy over the monoclinic's at 0 K, against the heats of that change in hot HfO2 and ZrO2: 28% too high on 2 values (mark 30%); the change is 98% off. This missed our marks.", "Whether the dopants with which one lab found a high remanent polarisation (Y, La, Sr, Ba, Nd, Sm and Er) favour polar over monoclinic HfO2, at 6.25%, more than those with a low one (Al, Ga, In, Mg, Co and Ni): 42 of 42 pairs go the right way. This met our marks. The order within either group wasn't tested.", "Which way HfO2's phases move with more Y, Sr, Ba, Mg or Ce, against experiment: 5 of 6 go the right way. This met our marks. The wrong one is Mg's.", "Other dopants weren't checked, nor the effects of vacancies or strain.", "VASP's r²SCAN+rVV10 differs by 6% on 23 energies (of 36 meV per formula unit on average).", "In undoped crystals, on 33 energies (of 47 meV per formula unit on average), the differences from the RPA are 6% for r²SCAN+rVV10, 33% for r²SCAN, 13% for PBEsol, 35% for LDA and 50% for HSE06.", "A doped cell's stress-free phases are searched twice, the second time harder. So a lower form may remain.", "Another quasi-random arrangement of the dopants changed 84 energies between phases by 24% on average, and 28 meV per formula unit at most."], "energy_over_the_polar_phase_meV_per_formula_unit": {"monoclinic (P2₁/c)": {"r²SCAN+rVV10": -22.5, "r²SCAN": -33.8, "PBEsol": -39.2, "LDA": -29.1, "HSE06": -42.4, "methods_agree_on_the_sign": "yes"}, "antipolar orthorhombic (Pbca)": {"r²SCAN+rVV10": -17.5, "r²SCAN": -10.6, "PBEsol": -14.5, "LDA": -18.8, "HSE06": -6.7, "methods_agree_on_the_sign": "yes"}, "tetragonal (P4₂/nmc)": {"r²SCAN+rVV10": 0.5, "r²SCAN": 2.7, "PBEsol": 2.7, "LDA": -7.0, "HSE06": 1.0, "methods_agree_on_the_sign": "no"}}, "lowest_of_these": {"r²SCAN+rVV10": "monoclinic", "r²SCAN": "monoclinic", "PBEsol": "monoclinic", "LDA": "monoclinic", "HSE06": "monoclinic"}, "r²SCAN+rVV10_over_the_polar_phase_in_two_other_quasi_random_arrangements_searched_once_meV_per_formula_unit": [{"monoclinic": -26.9, "antipolar": -19.0, "tetragonal": -12.7}, {"monoclinic": -28.7, "antipolar": -12.5, "tetragonal": -0.3}], "changes": {"from": "ZrO2, stress-free", "the monoclinic (P2₁/c) phase's energy over the polar phase's, in meV per formula unit": {"r²SCAN+rVV10": 11.7, "r²SCAN": 16.6, "PBEsol": 13.5, "LDA": 10.4, "HSE06": 20.3, "methods_agree_on_the_sign": "yes"}, "the antipolar orthorhombic (Pbca) phase's energy over the polar phase's, in meV per formula unit": {"r²SCAN+rVV10": -3.7, "r²SCAN": -0.6, "PBEsol": -3.3, "LDA": -5.6, "HSE06": 0.7, "methods_agree_on_the_sign": "too close to tell"}, "the tetragonal (P4₂/nmc) phase's energy over the polar phase's, in meV per formula unit": {"r²SCAN+rVV10": -26.3, "r²SCAN": -27.7, "PBEsol": -23.3, "LDA": -17.1, "HSE06": -30.7, "methods_agree_on_the_sign": "yes"}, "the polar phase's gap, in eV": {"r²SCAN+rVV10": -2.4, "r²SCAN": -2.23, "PBEsol": -2.13, "LDA": -2.26, "HSE06": -2.55, "methods_agree_on_the_sign": "yes"}, "the polar phase's last filled and first empty levels, in eV": {"HSE06": [0.27, -2.28]}}, "phases": {"polar orthorhombic (Pca2₁)": {"search": "PET-MAD relaxed 51 starts, of which 51 kept this phase, and r²SCAN+rVV10 refined 4.", "r²SCAN+rVV10": {"a_b_c_A": [5.297, 5.085, 5.111], "volume_per_cation_site_A3": 34.42, "by_element": {"Ba": {"coordination": 7.0, "bond_A": 2.496, "bader_charge_e": 1.54}, "Zr": {"coordination": 6.6, "bond_A": 2.144, "bader_charge_e": 2.69}, "Mo": {"coordination": 5.7, "bond_A": 1.949, "bader_charge_e": 2.84}, "O": {"coordination": 3.2, "bond_A": 2.134, "bader_charge_e": -1.33}}, "mean_anion_shifts_from_fluorite_A": {"tetragonal_along_a": 0.364, "polar_along_c": 0.28, "antipolar_along_c": 0.276}, "rms_shift_from_the_pure_phase_A": 0.13}, "r²SCAN": {"a_b_c_A": [5.346, 5.099, 5.132]}, "PBEsol": {"a_b_c_A": [5.281, 5.074, 5.099]}, "LDA": {"a_b_c_A": [5.231, 5.04, 5.056]}, "gap_eV": {"r²SCAN+rVV10": 2.0, "r²SCAN": 2.17, "PBEsol": 1.74, "LDA": 1.64, "HSE06": 2.97}}, "monoclinic (P2₁/c)": {"search": "PET-MAD relaxed 51 starts, of which 51 kept this phase, and r²SCAN+rVV10 refined 2.", "r²SCAN+rVV10": {"a_b_c_A": [5.273, 5.143, 5.254], "angles_deg": [90.0, 90.0, 98.6], "volume_per_cation_site_A3": 35.22, "by_element": {"Ba": {"coordination": 6.6, "bond_A": 2.485, "bader_charge_e": 1.53}, "Zr": {"coordination": 6.7, "bond_A": 2.143, "bader_charge_e": 2.68}, "Mo": {"coordination": 5.9, "bond_A": 1.96, "bader_charge_e": 2.84}, "O": {"coordination": 3.3, "bond_A": 2.135, "bader_charge_e": -1.32}}}, "r²SCAN": {"a_b_c_A": [5.322, 5.173, 5.25], "angles_deg": [90.0, 90.0, 99.0]}, "PBEsol": {"a_b_c_A": [5.283, 5.145, 5.234], "angles_deg": [90.0, 90.0, 99.2]}, "LDA": {"a_b_c_A": [5.22, 5.097, 5.204], "angles_deg": [90.0, 90.0, 99.0]}, "gap_eV": {"r²SCAN+rVV10": 1.78, "r²SCAN": 1.8, "PBEsol": 1.53, "LDA": 1.5, "HSE06": 2.74}, "last_filled_and_first_empty_levels'_shifts_from_the_polar_phase_eV": {"HSE06": [0.07, -0.16]}}, "antipolar orthorhombic (Pbca)": {"search": "PET-MAD relaxed 51 starts, of which 51 kept this phase, and r²SCAN+rVV10 refined 2.", "r²SCAN+rVV10": {"a_b_c_A": [5.274, 5.051, 5.104], "volume_per_cation_site_A3": 34.0, "by_element": {"Ba": {"coordination": 7.0, "bond_A": 2.512, "bader_charge_e": 1.54}, "Zr": {"coordination": 6.7, "bond_A": 2.149, "bader_charge_e": 2.69}, "Mo": {"coordination": 6.2, "bond_A": 1.972, "bader_charge_e": 2.85}, "O": {"coordination": 3.3, "bond_A": 2.138, "bader_charge_e": -1.33}}}, "r²SCAN": {"a_b_c_A": [5.284, 5.066, 5.121]}, "PBEsol": {"a_b_c_A": [5.261, 5.041, 5.092]}, "LDA": {"a_b_c_A": [5.224, 5.004, 5.048]}, "gap_eV": {"r²SCAN+rVV10": 1.82, "r²SCAN": 1.83, "PBEsol": 1.56, "LDA": 1.55, "HSE06": 2.8}, "last_filled_and_first_empty_levels'_shifts_from_the_polar_phase_eV": {"HSE06": [0.12, -0.05]}}, "tetragonal (P4₂/nmc)": {"search": "PET-MAD relaxed 51 starts, of which 51 kept this phase, and r²SCAN+rVV10 refined 2.", "r²SCAN+rVV10": {"a_b_c_A": [5.241, 5.12, 5.108], "volume_per_cation_site_A3": 34.27, "by_element": {"Ba": {"coordination": 7.9, "bond_A": 2.527, "bader_charge_e": 1.53}, "Zr": {"coordination": 6.5, "bond_A": 2.149, "bader_charge_e": 2.69}, "Mo": {"coordination": 4.0, "bond_A": 1.795, "bader_charge_e": 2.8}, "O": {"coordination": 3.1, "bond_A": 2.13, "bader_charge_e": -1.33}}, "rms_shift_from_the_pure_phase_A": 0.18, "share_of_Hf_and_Zr_with_eight_bonds_of_those_that_vacancies_allow": 0.9}, "r²SCAN": {"a_b_c_A": [5.273, 5.129, 5.119]}, "PBEsol": {"a_b_c_A": [5.217, 5.109, 5.095]}, "LDA": {"a_b_c_A": [5.142, 5.074, 5.056]}, "gap_eV": {"r²SCAN+rVV10": 2.61, "r²SCAN": 2.63, "PBEsol": 2.33, "LDA": 2.23, "HSE06": 3.62}, "last_filled_and_first_empty_levels'_shifts_from_the_polar_phase_eV": {"HSE06": [-0.19, 0.45]}}, "non-polar orthorhombic (Pbcn)": {"search": "PET-MAD relaxed 51 starts, of which 44 kept this phase, and r²SCAN+rVV10 refined 4.", "not_found": "In r²SCAN+rVV10 it relaxed to a structure nearer to the tetragonal phase. It ended 0.18 Å rms from the pure tetragonal phase, with 0 atoms over 0.7 Å from its sites, and 8% of the way to the polar phase. That end lies at +0.5 meV per formula unit from the polar phase."}}, "r²SCAN+rVV10_structure_of_the_polar_phase": {"cell_A": [[10.595, 0.0, 0.0], [0.0, 10.171, 0.0], [0.0, 0.0, 10.222]], "fractional_positions": {"Ba": "0.0064 0.9991 0.0022", "Zr": "0.0177 0.0089 0.4995; 0.9846 0.2455 0.2535; 0.9868 0.2409 0.7505; 0.0130 0.5078 0.9999; 0.0148 0.5095 0.4997; 0.9796 0.7452 0.2580; 0.9839 0.7379 0.7448; 0.2369 0.0143 0.2538; 0.2367 0.0074 0.7451; 0.2625 0.2387 0.9913; 0.2652 0.2427 0.5014; 0.2345 0.5071 0.7520; 0.2735 0.7421 0.9950; 0.2646 0.7445 0.5026; 0.5146 0.0083 0.0008; 0.5158 0.0051 0.5001; 0.4912 0.2409 0.2543; 0.4854 0.2389 0.7512; 0.5161 0.5073 0.9978; 0.5164 0.5036 0.5020; 0.4843 0.7451 0.2463; 0.4876 0.7397 0.7471; 0.7357 0.0124 0.2490; 0.7345 0.0085 0.7508; 0.7628 0.2459 0.0026; 0.7682 0.2408 0.5034; 0.7327 0.5117 0.2510; 0.7354 0.5058 0.7475; 0.7649 0.7368 0.9955; 0.7619 0.7439 0.5021", "Mo": "0.2317 0.5136 0.2490", "O": "0.1441 0.1651 0.1384; 0.1168 0.1482 0.3791; 0.1345 0.1425 0.6216; 0.1342 0.1593 0.8625; 0.0719 0.4255 0.1958; 0.1887 0.4158 0.4164; 0.0703 0.4070 0.6729; 0.1846 0.4136 0.9339; 0.1487 0.6389 0.1336; 0.1141 0.6435 0.3755; 0.1375 0.6404 0.6250; 0.1155 0.6410 0.8773; 0.0774 0.9068 0.2212; 0.1929 0.9176 0.4453; 0.0670 0.9078 0.6808; 0.2039 0.8978 0.9119; 0.3853 0.1216 0.1263; 0.3676 0.1088 0.3773; 0.3860 0.1083 0.6239; 0.3697 0.1009 0.8749; 0.3113 0.3710 0.1907; 0.4335 0.3403 0.4298; 0.3171 0.3413 0.6786; 0.4296 0.3419 0.9293; 0.3840 0.6047 0.1268; 0.3500 0.6027 0.3650; 0.3862 0.6053 0.6199; 0.3697 0.6049 0.8715; 0.3225 0.8497 0.1713; 0.4336 0.8369 0.4256; 0.3238 0.8391 0.6759; 0.4455 0.8334 0.9308; 0.6311 0.1454 0.1261; 0.6162 0.1431 0.3763; 0.6360 0.1420 0.6255; 0.6092 0.1421 0.8770; 0.5652 0.4065 0.1761; 0.6833 0.4059 0.4266; 0.5678 0.4053 0.6767; 0.6785 0.4070 0.9257; 0.6327 0.6427 0.1263; 0.6065 0.6408 0.3762; 0.6350 0.6409 0.6252; 0.6189 0.6420 0.8738; 0.5689 0.9108 0.1806; 0.6825 0.9090 0.4274; 0.5674 0.9076 0.6760; 0.6867 0.9130 0.9313; 0.8683 0.1272 0.1419; 0.8680 0.1071 0.3808; 0.8882 0.1056 0.6260; 0.8484 0.1283 0.8641; 0.8246 0.3598 0.1744; 0.9349 0.3431 0.4298; 0.8209 0.3430 0.6753; 0.9415 0.3362 0.9366; 0.8880 0.6151 0.1238; 0.8603 0.6089 0.3753; 0.8843 0.6053 0.6220; 0.8659 0.5830 0.8741; 0.8227 0.8500 0.1728; 0.9325 0.8374 0.4366; 0.8145 0.8410 0.6753; 0.9192 0.8094 0.9109"}}, "run_times": ["one phase's search with PET-MAD, and its r²SCAN+rVV10 relaxations in our DFT code, 20 runs (96 atoms): 144 to 904 s each on 8 vCPUs (AMD EPYC 9755, Intel Xeon, Intel Xeon 6975P-C).", "tighter r²SCAN+rVV10 relaxations of the phases in our DFT code, 12 runs (96 atoms): 49 to 112 s each on 8 vCPUs (AMD EPYC 9755, Intel Xeon 6975P-C).", "r²SCAN+rVV10 single points in our DFT code, with a search for lower electronic states and Bader charges (96 atoms): 1,487 s on 8 vCPUs (AMD EPYC 9755).", "the phases, bands and saddle relaxed again in r²SCAN, in our DFT code, with steps from PET-MAD (96 atoms): 3,253 s on 8 vCPUs (AMD EPYC 9755).", "tighter r²SCAN relaxations of the phases in our DFT code (96 atoms): 223 s on 8 vCPUs (AMD EPYC 9755).", "r²SCAN single points in our DFT code, with a search for lower electronic states (96 atoms): 629 s on 8 vCPUs (AMD EPYC 9755).", "the phases, bands and saddle relaxed again in PBEsol, in our DFT code, with steps from PET-MAD (96 atoms): 1,599 s on 8 vCPUs (AMD EPYC 9755).", "tighter PBEsol relaxations of the phases in our DFT code (96 atoms): 230 s on 8 vCPUs (AMD EPYC 9755).", "PBEsol single points in our DFT code, with a search for lower electronic states (96 atoms): 157 s on 8 vCPUs (AMD EPYC 9755).", "the phases, bands and saddle relaxed again in LDA, in our DFT code, with steps from PET-MAD (96 atoms): 2,606 s on 8 vCPUs (AMD EPYC 9755).", "tighter LDA relaxations of the phases in our DFT code (96 atoms): 192 s on 8 vCPUs (AMD EPYC 9755).", "LDA single points in our DFT code, with a search for lower electronic states (96 atoms): 162 s on 8 vCPUs (AMD EPYC 9755).", "HSE06 single points in our DFT code, with a search for lower electronic states (96 atoms): 58 s on one H100.", "r²SCAN+rVV10 single points in our DFT code, with a search for lower electronic states, 2 runs (96 atoms): 170 to 199 s each on 8 vCPUs (AMD EPYC 9755)."]}